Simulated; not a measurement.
{"formula": "C19H13ClO2", "space_group": "P2_1", "property": "electric field gradients and quadrupole couplings", "method": {"name": "r²SCAN+rVV10", "program": "dft", "known_error": "In our tests on 74 crystals, 83 quadrupole couplings of various elements lay typically 10% from the measured ones, and within 25% four times in five, though small ones can be far off."}, "notes": ["The gradients are for atoms at rest. Vzz is the tensor's principal value of largest size. A coupling is the size of eQVzz/h, for the isotope's tabulated quadrupole moment Q (Stone, IAEA, INDC(NDS)-0833, 2021). A site's number counts its element's sites in the structure's order.", "Our tests had no ²H. Where water or a CH₃, NH₃ or NH₄ group turns, a measured coupling is an average, and can be far smaller.", "The remaining notes are on the crystal's structure and ground state.", "In a crystal of molecules, the gap in r²SCAN+rVV10 was typically 35 to 45% narrower than by G₀W₀ in our tests."], "values": {"sites": {"C1": {"Vzz_1e21_V_per_m2": 2.43, "asymmetry": 0.4}, "C2": {"Vzz_1e21_V_per_m2": 3.08, "asymmetry": 0.09}, "C3": {"Vzz_1e21_V_per_m2": 3.1, "asymmetry": 0.17}, "C4": {"Vzz_1e21_V_per_m2": 4.65, "asymmetry": 0.12}, "C5": {"Vzz_1e21_V_per_m2": 2.82, "asymmetry": 0.25}, "C6": {"Vzz_1e21_V_per_m2": 2.77, "asymmetry": 0.09}, "C7": {"Vzz_1e21_V_per_m2": 3.27, "asymmetry": 0.23}, "C8": {"Vzz_1e21_V_per_m2": 3.34, "asymmetry": 0.14}, "C9": {"Vzz_1e21_V_per_m2": 2.89, "asymmetry": 0.29}, "C10": {"Vzz_1e21_V_per_m2": 2.94, "asymmetry": 0.03}, "C11": {"Vzz_1e21_V_per_m2": 3.24, "asymmetry": 0.52}, "C12": {"Vzz_1e21_V_per_m2": 3.56, "asymmetry": 0.28}, "C13": {"Vzz_1e21_V_per_m2": 2.98, "asymmetry": 0.17}, "C14": {"Vzz_1e21_V_per_m2": 3.08, "asymmetry": 0.22}, "C15": {"Vzz_1e21_V_per_m2": 2.61, "asymmetry": 0.28}, "C16": {"Vzz_1e21_V_per_m2": 2.46, "asymmetry": 0.24}, "C17": {"Vzz_1e21_V_per_m2": 2.55, "asymmetry": 0.38}, "C18": {"Vzz_1e21_V_per_m2": 3.12, "asymmetry": 0.08}, "C19": {"Vzz_1e21_V_per_m2": -3.62, "asymmetry": 0.77}, "H1": {"Vzz_1e21_V_per_m2": 2.86, "asymmetry": 0.06, "isotope": "2H", "quadrupole_coupling_size_MHz": 0.198, "highest_NQR_line_MHz": 0.151}, "H2": {"Vzz_1e21_V_per_m2": 2.83, "asymmetry": 0.06, "isotope": "2H", "quadrupole_coupling_size_MHz": 0.196, "highest_NQR_line_MHz": 0.15}, "H3": {"Vzz_1e21_V_per_m2": 2.72, "asymmetry": 0.06, "isotope": "2H", "quadrupole_coupling_size_MHz": 0.188, "highest_NQR_line_MHz": 0.144}, "H4": {"Vzz_1e21_V_per_m2": 2.87, "asymmetry": 0.05, "isotope": "2H", "quadrupole_coupling_size_MHz": 0.198, "highest_NQR_line_MHz": 0.151}, "H5": {"Vzz_1e21_V_per_m2": 2.84, "asymmetry": 0.07, "isotope": "2H", "quadrupole_coupling_size_MHz": 0.196, "highest_NQR_line_MHz": 0.151}, "H6": {"Vzz_1e21_V_per_m2": 2.88, "asymmetry": 0.06, "isotope": "2H", "quadrupole_coupling_size_MHz": 0.199, "highest_NQR_line_MHz": 0.152}, "H7": {"Vzz_1e21_V_per_m2": 2.82, "asymmetry": 0.04, "isotope": "2H", "quadrupole_coupling_size_MHz": 0.195, "highest_NQR_line_MHz": 0.148}, "H8": {"Vzz_1e21_V_per_m2": 2.83, "asymmetry": 0.08, "isotope": "2H", "quadrupole_coupling_size_MHz": 0.196, "highest_NQR_line_MHz": 0.151}, "H9": {"Vzz_1e21_V_per_m2": 2.76, "asymmetry": 0.1, "isotope": "2H", "quadrupole_coupling_size_MHz": 0.19, "highest_NQR_line_MHz": 0.147}, "H10": {"Vzz_1e21_V_per_m2": 2.83, "asymmetry": 0.06, "isotope": "2H", "quadrupole_coupling_size_MHz": 0.196, "highest_NQR_line_MHz": 0.15}, "H11": {"Vzz_1e21_V_per_m2": 2.85, "asymmetry": 0.07, "isotope": "2H", "quadrupole_coupling_size_MHz": 0.197, "highest_NQR_line_MHz": 0.151}, "H12": {"Vzz_1e21_V_per_m2": 2.89, "asymmetry": 0.06, "isotope": "2H", "quadrupole_coupling_size_MHz": 0.2, "highest_NQR_line_MHz": 0.153}, "H13": {"Vzz_1e21_V_per_m2": 2.83, "asymmetry": 0.06, "isotope": "2H", "quadrupole_coupling_size_MHz": 0.195, "highest_NQR_line_MHz": 0.149}, "O1": {"Vzz_1e21_V_per_m2": -17.8, "asymmetry": 0.27, "isotope": "17O", "quadrupole_coupling_size_MHz": 11.0, "highest_NQR_line_MHz": 3.26}, "O2": {"Vzz_1e21_V_per_m2": -21.9, "asymmetry": 0.26, "isotope": "17O", "quadrupole_coupling_size_MHz": 13.6, "highest_NQR_line_MHz": 4.02}, "Cl": {"Vzz_1e21_V_per_m2": 34.3, "asymmetry": 0.13, "Vzz_axis": "towards a neighbouring C", "isotope": "35Cl", "quadrupole_coupling_size_MHz": 67.8, "highest_NQR_line_MHz": 34.0}}}, "structure": {"cell": {"a": 5.92, "b": 8.123, "c": 14.251, "beta": 98.15}, "sites": [["C", "2a", 0.0164, 0.0049, 0.1429], ["C", "2a", 0.0564, 0.3656, 0.6828], ["C", "2a", 0.0772, 0.6929, 0.4521], ["C", "2a", 0.0514, 0.0959, 0.0561], ["C", "2a", 0.0859, 0.2957, 0.5946], ["C", "2a", 0.1461, 0.8286, 0.2775], ["C", "2a", 0.1853, 0.54, 0.8175], ["C", "2a", 0.1774, 0.8992, 0.1896], ["C", "2a", 0.2207, 0.4715, 0.7332], ["C", "2a", 0.2297, 0.964, 0.7449], ["C", "2a", 0.218, 0.0922, 0.9018], ["C", "2a", 0.2491, 0.0558, 1.0047], ["C", "2a", 0.2771, 0.6565, 0.413], ["C", "2a", 0.3107, 0.7229, 0.3274], ["C", "2a", 0.3213, 0.3636, 0.2021], ["C", "2a", 0.34, 0.8774, 0.6807], ["C", "2a", 0.3406, 1, 0.8355], ["C", "2a", 0.4333, 0.4505, 0.1388], ["C", "2a", 0.4368, 0.3274, 0.2915], ["H", "2a", 0.052, 0.6378, 0.5192], ["H", "2a", 0.0556, 0.0047, 0.7236], ["H", "2a", 0.0528, 0.1432, 0.8729], ["H", "2a", 0.1457, 0.3259, 0.1829], ["H", "2a", 0.2403, 0.3234, 0.5646], ["H", "2a", 0.254, 0.8504, 0.6101], ["H", "2a", 0.3078, 0.6244, 0.8554], ["H", "2a", 0.3318, 0.8686, 0.1605], ["H", "2a", 0.3678, 0.9585, 0.0298], ["H", "2a", 0.3745, 0.4993, 0.7028], ["H", "2a", 0.3441, 0.4806, 0.0692], ["H", "2a", 0.404, 0.5751, 0.4506], ["H", "2a", 0.4636, 0.6943, 0.2968], ["O", "2a", 0.0756, 0.7091, 0.9732], ["O", "2a", 0.3501, 0.1982, 0.9679], ["Cl", "2a", 0.2948, 0.2192, 0.3709]], "relaxed_in": "r²SCAN+rVV10", "starting_structure": "a measured one from the Crystallography Open Database"}, "ground_state": {"method": "r²SCAN+rVV10", "program": "dft", "energy_above_hull_meV_per_atom": 237, "magnetic_order": "none"}, "notes_on_the_results": {"notes": ["Among the atoms of Cl, Vzz lies along 2 different directions.", "By Löwdin's projections, Cl's p orbital along the axis of Vzz holds 1.29 electrons, and the two across it 1.94 each on average. These counts move charge from anions to cations, so they compare only between sites with like neighbours, and to about 0.03 electron. In our tests such counts followed large changes of a gradient, but not always those of about 10%.", "The remaining notes are on the crystal's structure and ground state.", "Its volume ends 8% smaller than in the measured structure from which it began. The calculation leaves out thermal and zero-point expansion."]}, "run_times": {"this_property": ["r²SCAN+rVV10 single point with electric field gradients (70 atoms, 60 k-points): 41 s on 16 vCPUs (Intel Xeon).", "r²SCAN+rVV10 single point (70 atoms, 60 k-points): 86 s on 16 vCPUs (Intel Xeon).", "Together these used 34 vCPU-minutes."]}}